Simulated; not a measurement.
{"what": "Modifying a surface, as before an etch: added N, on bare Rh(111)", "coverage": "9 N atoms in the cell, which is 12.1 per nm², or 3/4 for each (1×1) cell of the unreconstructed face", "series": "The coverage changes, through 1, 3, 4, 6, 9 and 12 in the cell.", "method": "Plane-wave PAW DFT in our DFT code, with a smooth cutoff centred on 570 eV, a shifted 4×4 mesh, a dipole correction, and Gaussian smearing of 0.2 eV, extrapolated to zero. Slabs and gases were relaxed in r²SCAN+rVV10. RPBE and rev-vdW-DF2 are single points on the r²SCAN+rVV10 structures and lattice, and of those only rev-vdW-DF2 has dispersion. The cell keeps the untreated lattice, so a modified layer can be strained. Energies have no zero-point, thermal or spin–orbit terms, and none is a barrier. Each slab's energy had a search for lower electronic states, spin-polarised ones included. Each gas is the lowest of a few shapes, in each functional's own lowest spin, which needn't be the measured ground state.", "starting_surface": "Rh₆₀, over 74.6 Å². The slab was cut from the bulk crystal, with 5 atomic layers. The lowest 2 are held at the bulk's places.", "search": "Basin hopping with short anneals, on the learned potentials PET-MAD-XS and PET-MAD-S (1.6), which have no spin, tried 10,287 structures, with the added atoms on the surface, in its bonds and beneath it. From the lowest, 200 more were tried on another learned potential. In at least one round the lowest there didn't count, as part of its layer had come off or stood too high. The lowest structures on like materials, at a lower coverage (repeated at other sites) and with other added elements were also tried here, first on a learned potential. The surface's own atoms could move, but none was added or lost. A structure didn't count if a molecule had come off, if two like added atoms had bonded, if one lay among the held atoms, or if it stood over 6 Å above the starting top. DFT calculated 18 of them and relaxed 8, with PET-MAD-S choosing the optimiser's steps. The lowest in this cell needn't be the real surface's form, nor one that it can reach.", "known_errors": "This kind's check against measurements passed for structures, and missed for energies and levels. In r²SCAN+rVV10, 25 bond lengths of adatoms on metals, Si and Ge were off by a mean 1.3% (0.03 Å), and the commonest site was right in all 30 layers, though for I on Ni(100) the lowest structure was a rebuilt one, and not the measured overlayer. It overbound H, O, Cl and I on metals by a mean 12% of the bond to the free atom (0.41 eV in 14 cases, against a mark of 8%), and by 28% in the four with a halogen. On those 14, rev-vdW-DF2 erred by 12% and RPBE by 5%. They take the lowest calculated coverage, which can be below the measured one. In r²SCAN+rVV10, eight changes of a work function, ionisation energy or electron affinity were off by a mean 38% (0.51 eV, against a mark of 25%), and 11 of 12 measured signs were right. The largest error was 87% (2.6 eV), for O on diamond, where the search found a rebuilt layer that the real surface needn't have. Against nine measured enthalpies of reactions among main-group gases, the bare electronic energies were off by a mean 2% (0.16 eV) in r²SCAN+rVV10, 8% in RPBE, 5% in rev-vdW-DF2 and 2% in HSE06. Against four of tungsten's fluorides, which also lack spin–orbit coupling, r²SCAN+rVV10 overbound by a mean 7% (0.9 eV). Removal energies haven't been checked against measurements, and aren't etch rates. They can jump by several eV between coverages, with how well the hole heals. Of about 1,600 whose remaining atoms another calculation also reached, a fifth were over 10% lower with the rest in its lowest known form. RPBE's removal energies can be far below the others'. In one test each on Si, TiN and HfO₂, relaxing the slabs in RPBE at its own volume raised them by 1, 5 and 19% (up to 0.65 eV), which closed under a fifth of that difference. A second search, twice as hard and from another seed, ended over 0.05 eV a cell above or below the first in 3 of 78 plain overlayers, and in 33 of 76 rebuilt layers. Those 33 differed by a median 3% of the mean reaction energy (0.04 eV), and four by over 10%. On the same structures and one k-point, VASP differed from our DFT code by a mean 0.7% in both 173 reaction energies (0.01 eV) and 100 removal energies (0.03 eV). Lower structures can still have been missed. A rebuilt layer's shift of levels depends on the structure that its search ended in, which all the methods share. In 76 such layers a second search moved it by a mean 22% (0.24 eV) in r²SCAN+rVV10, and by up to 2 eV, with a change of sign. It moved 78 plain overlayers' shifts by a mean 4%, and seven of those by 0.05 to 0.5 eV.", "doubts": ["Some of these results are doubtful; see the notes after them."], "lowest_structure_in_r²SCAN+rVV10": "Back bonds broken in the cell: 15. Added atoms that lie beneath a neighbour: 3.", "reaction_energies_eV (negative is downhill)": [{"reaction": "1/2 N₂(g) → N(surface)", "mean_from_the_starting_surface": {"r²SCAN+rVV10": 0.23, "RPBE": 0.79, "rev-vdW-DF2": 0.33}, "methods_on_its_sign": "they agree", "mean_from_6_to_9_in_the_cell": {"r²SCAN+rVV10": 0.89, "RPBE": 1.48, "rev-vdW-DF2": 0.99}}, {"reaction": "N(g) → N(surface)", "mean_from_the_starting_surface": {"r²SCAN+rVV10": -4.56, "RPBE": -4.27, "rev-vdW-DF2": -4.83}, "methods_on_its_sign": "they agree"}, {"reaction": "NH₃(g) → N(surface) + 3/2 H₂(g)", "mean_from_the_starting_surface": {"r²SCAN+rVV10": 1.23, "RPBE": 1.59, "rev-vdW-DF2": 1.17}, "methods_on_its_sign": "they agree"}], "taking_off_an_atom": {"about": "The energy to take one atom of the surface into the gas, alone or with ligands from within 5 Å. PET-MAD-S ranked up to 12 unlike atoms that have enough within that reach, mostly with only their own and the nearest others, and DFT relaxed what the easiest of those left behind. That had no further search, so each value is an upper bound on its reaction's energy in this cell. A lone atom was taken from a modified site. Bonds and moves are net changes, since a like atom can drop into the hole. Only these products were tried.", "from_this_surface": [{"leaves_as": "Rh(g)", "its_unpaired_electrons_in_r²SCAN+rVV10": 3, "energy_eV": {"r²SCAN+rVV10": 6.74, "RPBE": 5.73, "rev-vdW-DF2": 6.95}, "methods_on_the_sign": "they agree", "bonds_cut": {"Rh–Rh": 9, "Rh–N": 1}, "net_bonds_gained_by_the_rest": {"Rh–N": 1}, "atoms_tried": 7, "largest_move_of_the_rest_Å": 0.75, "doubts": ["Some of these results are doubtful; see the notes after them."], "notes_on_the_results": {"doubts": ["It's magnetic in r²SCAN+rVV10 (6.5 μB over all atoms) but hardly or not at all in RPBE, so that may be r²SCAN's known excess of magnetism."]}}], "from_the_starting_surface": [{"leaves_as": "Rh(g)", "its_unpaired_electrons_in_r²SCAN+rVV10": 3, "energy_eV": {"r²SCAN+rVV10": 7.18, "RPBE": 6.11, "rev-vdW-DF2": 7.41}, "methods_on_the_sign": "they agree", "bonds_cut": {"Rh–Rh": 9}, "atoms_tried": 1, "largest_move_of_the_rest_Å": 0.04, "doubts": ["Some of these results are doubtful; see the notes after them."], "notes_on_the_results": {"doubts": ["It's magnetic in r²SCAN+rVV10 (10.7 μB over all atoms) but hardly or not at all in RPBE, so that may be r²SCAN's known excess of magnetism.", "In r²SCAN+rVV10 the program warned of: unconfirmed state.", "In RPBE the program warned of: unconfirmed state.", "In rev-vdW-DF2 the program warned of: unconfirmed state."]}}]}, "the_modified_layer": {"about": "All in r²SCAN+rVV10, as means over each group. For the surface's own atoms, two numbers are the values before and after the modification. Bonds are judged by distance. A back bond joins two of the starting surface's atoms, other than H and terminal groups, and counts as broken once it's 25% longer or another atom has gone into it. ICOHP (more negative for a stronger covalent bond, and not a bond energy) and the bond order ICOBI come from our DFT code's own, still provisional projection, and compare only between bonds of the same elements. Bader's charges are left out where their basins are in doubt. Löwdin's depend on the projection, and show only trends.", "added_atoms": [{"atoms": "6 N, bonded to 3 Rh", "height_over_those_Å": 0.94, "Bader_charge_e": -0.7, "Löwdin_charge_e": -0.55, "N–Rh": {"length_Å": 1.897, "range_Å": [1.83, 1.94], "ICOHP_eV": -4.93, "ICOBI": 0.74}}, {"atoms": "3 N, bonded to 4 Rh, with at least one of those over 0.6 Å above it", "height_over_those_Å": 0.09, "Bader_charge_e": -0.82, "Löwdin_charge_e": -0.62, "N–Rh": {"length_Å": 1.934, "range_Å": [1.9, 1.97], "ICOHP_eV": -4.26, "ICOBI": 0.58}}], "lowest_and_highest_added_atom_over_the_starting_top_Å": [-1.08, 1.59], "mean_distance_to_the_nearest_like_added_atom_Å": {"N": 3.04}, "the_surface's_atoms": [{"atoms": "13 Rh, bonded to 1 N of the added atoms", "rise_Å": 0.07, "Bader_charge_e": [0.0, 0.23], "change_of_Löwdin_charge_e": 0.17, "size_of_the_Hirshfeld_moment_μB": [0.16, 0.02], "back_bonds_an_atom": {"before": 10.6, "kept": 9.6, "broken": 1.0}, "kept_back_bonds": {"to": "Rh", "length_Å": [2.672, 2.704], "ICOHP_eV": [-1.22, -1.07], "ICOBI": [0.228, 0.199]}}, {"atoms": "1 Rh, bonded to 2 N of the added atoms", "rise_Å": 0.27, "Bader_charge_e": [-0.05, 0.42], "change_of_Löwdin_charge_e": 0.39, "size_of_the_Hirshfeld_moment_μB": [0.26, 0.01], "back_bonds_an_atom": {"before": 9.0, "kept": 9.0}, "kept_back_bonds": {"to": "Rh", "length_Å": [2.668, 2.76], "ICOHP_eV": [-1.27, -0.87], "ICOBI": [0.255, 0.184]}}, {"atoms": "5 Rh, bonded to 3 N of the added atoms", "rise_Å": 0.93, "Bader_charge_e": [-0.05, 0.69], "change_of_Löwdin_charge_e": 0.55, "size_of_the_Hirshfeld_moment_μB": [0.26, 0], "back_bonds_an_atom": {"before": 9.0, "kept": 6.0, "broken": 3.0}, "kept_back_bonds": {"to": "Rh", "length_Å": [2.679, 2.778], "ICOHP_eV": [-1.31, -0.64], "ICOBI": [0.262, 0.172]}}], "broken_back_bonds_in_the_cell": 15, "the_cell's_net_and_summed_absolute_moments_μB": {"before": [8.81, 10.3], "after": [4.59, 6.8], "note": "5.7 of that last sum lies on the held atoms at the slab's back, and not in the modified layer."}}, "levels_eV": {"work_function_before_and_after": {"r²SCAN+rVV10": [5.24, 5.72], "RPBE": [4.99, 5.42], "rev-vdW-DF2": [5.44, 5.84]}, "its_change": {"r²SCAN+rVV10": 0.48, "RPBE": 0.44, "rev-vdW-DF2": 0.39}}, "other_structures": {"others_that_r²SCAN+rVV10_relaxed_to_within_0.01_to_0.2_eV_a_cell": 4, "some_with_other_sites_or_bonds (which needn't be the next lowest)": [{"r²SCAN+rVV10_energy_above_this_one_eV_a_cell": 1.32, "added_atoms": "6 N bonded to 3 Rh, in an hcp hollow; 3 N bonded to 3 Rh, in an fcc hollow. Broken bonds of the surface's own: 0."}]}, "structure": {"about": "Relaxed in r²SCAN+rVV10, in Cartesian Å, and without its 36 deepest atoms.", "cell": [[9.279, 0.0, 0.0], [-4.639, 8.036, 0.0], [0.0, 0.0, 28.0]], "added": ["N 2.64 5.22 12.29", "N 7.28 0.14 12.29", "N 5.62 3.60 12.26", "N 0.98 1.76 12.26", "N -1.14 5.20 12.08", "N 3.50 0.16 12.08", "N 5.32 6.70 10.61", "N -0.74 1.30 9.61", "N 3.89 4.06 9.61"], "others": ["Rh 3.78 6.70 11.84", "Rh -3.01 5.30 11.59", "Rh 1.63 0.06 11.59", "Rh -0.77 1.42 11.57", "Rh 3.87 3.94 11.57", "Rh -0.70 6.70 10.97", "Rh 6.23 2.66 10.80", "Rh 1.60 2.69 10.80", "Rh 6.22 0.01 10.78", "Rh 1.58 5.35 10.78", "Rh 3.94 1.36 10.78", "Rh -0.70 4.00 10.78", "Rh -3.85 6.70 8.69", "Rh 5.51 4.01 8.61", "Rh 0.87 1.35 8.61", "Rh 3.04 5.42 8.59", "Rh 3.04 7.98 8.59", "Rh 0.76 6.70 8.57", "Rh -1.54 2.71 8.55", "Rh 3.10 2.65 8.55", "Rh -1.54 8.03 8.54", "Rh -1.54 5.37 8.54", "Rh 5.40 1.30 8.53", "Rh 0.77 4.05 8.53"]}, "notes_on_the_results": {"doubts": ["It's magnetic in r²SCAN+rVV10 (6.8 μB over all atoms) but hardly or not at all in RPBE, so that may be r²SCAN's known excess of magnetism.", "Of the starting surface: It's magnetic in r²SCAN+rVV10 (10.3 μB over all atoms) but hardly or not at all in RPBE, so that may be r²SCAN's known excess of magnetism."]}, "run_times": ["r²SCAN+rVV10 relaxation of the starting surface in our DFT code, with other functionals' single points (60 atoms): 2,460 s on 16 vCPUs (AMD EPYC).", "r²SCAN+rVV10 relaxations of a gas in our DFT code, with other functionals' single points, 5 runs (1 to 4 atoms): 29 to 394 s each on 8 vCPUs (AMD EPYC, Intel Xeon).", "relaxations with the treatment undone, on the learned potential PET-MAD-S (1.6): 30 s on 32 vCPUs (Intel Xeon).", "r²SCAN+rVV10 relaxations of the surfaces that products leave behind, in our DFT code, with other functionals' single points, 2 runs (59 to 68 atoms): 1,596 to 2,343 s each on 32 vCPUs (AMD EPYC, Intel Xeon).", "basin hopping on the learned potentials PET-MAD-XS and PET-MAD-S (1.6), 2 runs (69 atoms): 958 to 1,043 s each on 16 vCPUs (Intel Xeon).", "random changes to structures, with no calculation: 12 s on 4 vCPUs (AMD EPYC).", "relaxations with a learned potential, and not DFT, 4 runs (69 atoms): 1 to 21 s each on one shared H100.", "r²SCAN+rVV10 relaxations of a coverage's candidates in our DFT code, with other functionals' single points (69 atoms): 9,776 s on 32 vCPUs (AMD EPYC)."]}